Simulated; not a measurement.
{"formula": "Zr3MnIr2", "space_group": "Cmmm", "property": "relaxed structure and formation energy", "method": {"name": "r²SCAN", "program": "dft", "known_error": "On magnetic metals in our tests, it missed measured formation enthalpies by 0.08 eV per atom and volumes by 2% on average. Its competing phases and elements may have used any of our builds. Put on one zero, their energies agreed within 0.13 meV per atom in nine of ten, but about one magnetic run in fifty ended in another state."}, "notes": ["A learned potential took the relaxation's first steps, and DFT finished it. No distortion of lower symmetry was looked for, except any that an order of spins or orbitals brings, so the crystal may be unstable against one.", "The values with spin–orbit coupling rest on a further run, with no atom moved and the spins started along c. All the others leave it out.", "The hull is built from a list of measured and predicted phases of these elements, in the same method. Most of those were relaxed by a learned potential and then loosely by DFT, which in a few left the potential's cell as it was.", "In our tests the cohesive energies of 22 transition metals missed by 0.4 eV per atom on average, and a compound carries its elements' errors in proportion.", "The states at the Fermi level are averaged over about 0.1 eV.", "A label such as Zr1 counts that element's sites, in the structure's order.", "The formation energy is relative to ω-Zr (lower in r²SCAN than its usual form), antiferromagnetic δ-Mn (lower in r²SCAN than its usual form) and fcc Ir.", "Our list of phases has no other structure of this formula, so none was compared.", "r²SCAN can give a metal moments that are too large, or that the real one lacks, and can choose the wrong order."], "structure": {"cell": {"a": 4.61, "b": 13.994, "c": 6.686}, "sites": [["Zr", "4k", 0, 0, 0.2497], ["Zr", "8n", 0, 0.3348, 0.2539], ["Mn", "4i", 0, 0.1789, 0], ["Ir", "2b", 0.5, 0, 0], ["Ir", "2c", 0.5, 0, 0.5], ["Ir", "4j", 0, 0.1641, 0.5]], "relaxed_in": "r²SCAN", "before_relaxation": {"source": "a calculated one from the Alexandria database", "space_group": "Cmmm", "cell": {"a": 4.627, "b": 13.878, "c": 6.543}, "sites": [["Zr", "4k", 0, 0, 0.2475], ["Zr", "8n", 0, 0.3311, 0.244], ["Mn", "4i", 0, 0.1663, 0], ["Ir", "2b", 0.5, 0, 0], ["Ir", "2c", 0.5, 0, 0.5], ["Ir", "4j", 0, 0.1656, 0.5]]}}, "values": {"formation_energy_eV_per_atom": -0.625, "energy_above_hull_meV_per_atom": 113, "cohesive_energy_eV_per_atom": 6.38, "band_gap_eV": 0.0, "states_at_fermi_level_per_eV_per_atom": 0.84, "unenhanced_sommerfeld_coefficient_mJ_per_K2_per_mol_of_atoms": 1.97, "density_g_per_cm3": 10.98, "volume_Å3_per_atom": 17.97, "magnetic_order": "ferromagnetic", "kind_of_order_is_decided_in_this_method": true, "net_moment_μB_per_formula_unit": 2.5, "formation_energy_with_spin_orbit_eV_per_atom": -0.62, "band_gap_with_spin_orbit_eV": 0.0, "states_at_fermi_level_with_spin_orbit_per_eV_per_atom": 0.84, "dimensions_of_bonding": 3, "is_polar": false, "nearest_neighbours_Å": {"Zr–Mn": 2.76, "Zr–Ir": 2.83}, "neighbours": {"Zr1": "6 Ir (2 at 2.84 and 4 at 2.85 Å), 2 Mn at 3.01 Å and 6 Zr (4 at 3.26, 1 at 3.34 and 1 at 3.35 Å)", "Zr2": "3 Mn (1 at 2.76 and 2 at 2.87 Å), 5 Ir at 2.83 to 2.90 Å and 6 Zr at 3.26 to 3.39 Å", "Mn": "8 Zr (2 at 2.76, 4 at 2.87 and 2 at 3.01 Å), 2 Mn at 3.05 Å and 4 Ir (2 at 3.35 and 2 at 3.40 Å)", "Ir1": "8 Zr (4 at 2.85 and 4 at 2.87 Å) and 2 Ir at 3.34 Å", "Ir2": "8 Zr (4 at 2.84 and 4 at 2.85 Å) and 6 Ir (4 at 3.25 and 2 at 3.34 Å)", "Ir3": "8 Zr (4 at 2.83, 2 at 2.84 and 2 at 2.90 Å), 4 Ir (2 at 3.25 and 2 at 3.33 Å) and 2 Mn at 3.35 Å"}, "lowest_mixture_of_other_formulas": [{"formula": "Zr5Ir3", "space_group": "P6_122", "share_of_atoms": 0.444, "formation_energy_eV_per_atom": -0.825, "structure_is_from": "the Materials Project"}, {"formula": "Zr2Mn3Ir", "space_group": "R-3m", "share_of_atoms": 0.333, "formation_energy_eV_per_atom": -0.467, "structure_is_from": "Alexandria"}, {"formula": "ZrIr", "space_group": "Cmcm", "share_of_atoms": 0.222, "formation_energy_eV_per_atom": -0.972, "structure_is_from": "the Materials Project"}], "energy_above_that_mixture_meV_per_atom": 113}, "run_times": {"relaxation_and_ground_state": ["The learned potential PET-OMat, first guess at the structure, which DFT may not use (12 atoms): 11 s on 4 vCPUs (AMD EPYC).", "r²SCAN single point (12 atoms, 48 k-points, spin-polarised): 57 s on 4 vCPUs (Intel Xeon).", "r²SCAN relaxation, 6 runs (spin-polarised): from 38 s (12 atoms, 192 k-points, 7 steps) to 5.0 min (24 atoms, 96 k-points, 14 steps) on 16 vCPUs (Intel Xeon), summing to 16 min.", "r²SCAN single point, 5 runs (spin-polarised): from 39 s to 75 s (both of those: 12 atoms, 144 k-points, light settings) on 4 vCPUs (Intel Xeon), summing to 4.3 min.", "r²SCAN single point, 14 runs (spin-polarised): from 22 s (24 atoms, 80 k-points, light settings) to 4.4 min (48 atoms, 108 k-points) on 16 vCPUs (Intel Xeon), summing to 14 min.", "r²SCAN single point with band energies (12 atoms, 432 k-points, bands at 188 k-points, spin-polarised): 34 s on 16 vCPUs (Intel Xeon).", "r²SCAN single point with density of states (12 atoms, 135 k-points, 1,080-point k-mesh for the density of states, spin-polarised): 20 s on 16 vCPUs (Intel Xeon).", "r²SCAN+SOC single point with density of states (12 atoms, 135 k-points, 1,080-point k-mesh for the density of states): 1.9 min on 16 vCPUs (Intel Xeon).", "Together these used 9.1 vCPU-hours."]}}